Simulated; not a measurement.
{"material": "amorphous Ca₀.₆Hf₀.₄O₁.₄ on 4H-SiC", "family": "amorphous insulators on GaN and silicon carbide", "design": {"channel": "4H-SiC", "host": "Ca", "guest": "Hf", "share": 0.4, "nitrogen": 0}, "what": "one periodic stack of amorphous Ca₀.₆Hf₀.₄O₁.₄ and 4H-SiC(0001), with two interfaces", "formula": "Ca24Hf16C120H24O68Si120", "method": "Quenched from the melt with the learned potential PET-MAD, and partly relaxed in r²SCAN with the channel's inner planes held. The barriers use this stack's line-up, HSE06 edges for the channel, and dielectric-dependent PBE0 edges for the vibrating glass. The channel is two mirrored halves, whose backs are capped with hydrogen and face each other across a gap.", "check_against_measurements": {"summary": "Barriers for holes were compared with 18 photoemission values from three groups, mostly of simple oxides on GaN. A change of insulator within one group's values was 0.63 eV off, against 1.03 eV for predicting no change, but among the metal oxides alone it was hardly better than predicting no change. Barriers for electrons failed the same check (1.6 eV off, no better than no change), and oxynitrides, the interface's own dipole and the other properties are unchecked.", "properties": {"barrier for holes": {"bar": "missed, with an error in a change of 0.63 eV, where 0.5 was allowed and predicting no change gives 1.03", "least_change_taken_as_resolved": "0.65 eV"}}, "failed": {"barrier for electrons": "an error in a change of 1.63 eV, against a bar of 0.50 and 1.60 for predicting no change"}}, "known_limit": "Against 12 measured cases on GaN and SiC, ten of this method's conduction edges were within about 0.8 eV, as often high as low. MgO's was about 3 eV too low, and that of an oxide of Al and Ti 1.5 eV too high. So a change in the barrier for electrons between insulators was no better than predicting none.", "caveats": ["By our own rule, a cell is partly crystallised if its cations' strongest Bragg peak is over half a perfect crystal's. Glassy ones have 0.15 to 0.4 of it, and some lie between.", "The hybrid's gaps of these glasses can miss those of real films by about 2 eV either way. Silica's is 9.9 eV against a measured 8.9 (Afanas'ev and Stesmans, 2000), and MgO's barriers on GaN are 2.3 eV for holes and 0.1 for electrons, against a measured 1.2 and 2.8 (Supardan and colleagues, 2019)."], "quench_ps": 13.8, "partly_crystallised": false, "strongest_bragg_peak_of_the_cations": 0.24, "barriers_ev": {"electrons": -0.361, "holes": 3.178}, "r2scan_gap_at_one_k_point_ev": 2.024, "largest_force_left_ev_angstrom": 0.081, "structure_from_learned_potential": {"lattice_angstrom": [[9.228, 5.328, 0.0], [-9.228, 5.328, 0.0], [0.0, 0.0, 46.54]], "sites_fractional": [["Si", 0.9982, 0.4956, 0.5907], ["Si", 0.1681, 0.8332, 0.5886], ["Si", 0.9989, 0.0004, 0.5885], ["Si", 0.1694, 0.3329, 0.5893], ["Si", 0.3304, 0.6655, 0.5895], ["Si", 0.3324, 0.1589, 0.59], ["Si", 0.4983, 0.4996, 0.5902], ["Si", 0.6657, 0.8313, 0.5907], ["Si", 0.5031, 0.0016, 0.5891], ["Si", 0.6663, 0.3394, 0.5893], ["Si", 0.8416, 0.671, 0.5891], ["Si", 0.8334, 0.1659, 0.5897], ["C", 0.1636, 0.6645, 0.576], ["C", 0.335, 0.9972, 0.5752], ["C", 0.1681, 0.1651, 0.576], ["C", 0.3339, 0.5009, 0.5756], ["C", 0.5003, 0.8328, 0.5762], ["C", 0.4958, 0.3312, 0.5761], ["C", 0.669, 0.6659, 0.5768], ["C", 0.8312, 0.9985, 0.5758], ["C", 0.6682, 0.1699, 0.5761], ["C", 0.836, 0.5019, 0.5757], ["C", 0.0038, 0.8365, 0.575], ["C", 0.0008, 0.3316, 0.576], ["Si", 0.1657, 0.666, 0.5352], ["Si", 0.3336, 0.9996, 0.5347], ["Si", 0.1671, 0.1665, 0.5351], ["Si", 0.3335, 0.5002, 0.5351], ["Si", 0.5001, 0.8332, 0.5353], ["Si", 0.4988, 0.3329, 0.5353], ["Si", 0.6669, 0.6664, 0.5355], ["Si", 0.8326, 0.9996, 0.5351], ["Si", 0.667, 0.1674, 0.5352], ["Si", 0.834, 0.5004, 0.5351], ["Si", 0.0006, 0.8338, 0.5346], ["Si", 0.0, 0.3332, 0.5353], ["C", 0.1667, 0.5, 0.5213], ["C", 0.3333, 0.8333, 0.5213], ["C", 0.1667, 1.0, 0.5213], ["C", 0.3333, 0.3333, 0.5213], ["C", 0.5, 0.6667, 0.5213], ["C", 0.5, 0.1667, 0.5213], ["C", 0.6667, 0.5, 0.5213], ["C", 0.8333, 0.8333, 0.5213], ["C", 0.6667, 1.0, 0.5213], ["C", 0.8333, 0.3333, 0.5213], ["C", 0.0, 0.6667, 0.5213], ["C", 0.0, 0.1667, 0.5213], ["Si", 0.1667, 0.5, 0.4806], ["Si", 0.3333, 0.8333, 0.4806], ["Si", 0.1667, 1.0, 0.4806], ["Si", 0.3333, 0.3333, 0.4806], ["Si", 0.5, 0.6667, 0.4806], ["Si", 0.5, 0.1667, 0.4806], ["Si", 0.6667, 0.5, 0.4806], ["Si", 0.8333, 0.8333, 0.4806], ["Si", 0.6667, 1.0, 0.4806], ["Si", 0.8333, 0.3333, 0.4806], ["Si", 0.0, 0.6667, 0.4806], ["Si", 0.0, 0.1667, 0.4806], ["C", 0.1667, 0.6667, 0.4671], ["C", 0.3333, 0.0, 0.4671], ["C", 0.1667, 0.1667, 0.4671], ["C", 0.3333, 0.5, 0.4671], ["C", 0.5, 0.8333, 0.4671], ["C", 0.5, 0.3333, 0.4671], ["C", 0.6667, 0.6667, 0.4671], ["C", 0.8333, 0.0, 0.4671], ["C", 0.6667, 0.1667, 0.4671], ["C", 0.8333, 0.5, 0.4671], ["C", 0.0, 0.8333, 0.4671], ["C", 0.0, 0.3333, 0.4671], ["Si", 0.1667, 0.6667, 0.4265], ["Si", 0.3333, 0.0, 0.4265], ["Si", 0.1667, 0.1667, 0.4265], ["Si", 0.3333, 0.5, 0.4265], ["Si", 0.5, 0.8333, 0.4265], ["Si", 0.5, 0.3333, 0.4265], ["Si", 0.6667, 0.6667, 0.4265], ["Si", 0.8333, 0.0, 0.4265], ["Si", 0.6667, 0.1667, 0.4265], ["Si", 0.8333, 0.5, 0.4265], ["Si", 0.0, 0.8333, 0.4265], ["Si", 0.0, 0.3333, 0.4265], ["C", 1.0, 0.5, 0.4131], ["C", 0.1667, 0.8333, 0.4131], ["C", 0.0, 0.0, 0.4131], ["C", 0.1667, 0.3333, 0.4131], ["C", 0.3333, 0.6667, 0.4131], ["C", 0.3333, 0.1667, 0.4131], ["C", 0.5, 0.5, 0.4131], ["C", 0.6667, 0.8333, 0.4131], ["C", 0.5, 1.0, 0.4131], ["C", 0.6667, 0.3333, 0.4131], ["C", 0.8333, 0.6667, 0.4131], ["C", 0.8333, 0.1667, 0.4131], ["Si", 1.0, 0.5, 0.3724], ["Si", 0.1667, 0.8333, 0.3724], ["Si", 0.0, 0.0, 0.3724], ["Si", 0.1667, 0.3333, 0.3724], ["Si", 0.3333, 0.6667, 0.3724], ["Si", 0.3333, 0.1667, 0.3724], ["Si", 0.5, 0.5, 0.3724], ["Si", 0.6667, 0.8333, 0.3724], ["Si", 0.5, 1.0, 0.3724], ["Si", 0.6667, 0.3333, 0.3724], ["Si", 0.8333, 0.6667, 0.3724], ["Si", 0.8333, 0.1667, 0.3724], ["C", 0.1667, 0.6667, 0.3589], ["C", 0.3333, 0.0, 0.3589], ["C", 0.1667, 0.1667, 0.3589], ["C", 0.3333, 0.5, 0.3589], ["C", 0.5, 0.8333, 0.3589], ["C", 0.5, 0.3333, 0.3589], ["C", 0.6667, 0.6667, 0.3589], ["C", 0.8333, 0.0, 0.3589], ["C", 0.6667, 0.1667, 0.3589], ["C", 0.8333, 0.5, 0.3589], ["C", 0.0, 0.8333, 0.3589], ["C", 0.0, 0.3333, 0.3589], ["H", 0.1667, 0.6667, 0.3359], ["H", 0.3333, 0.0, 0.3359], ["H", 0.1667, 0.1667, 0.3359], ["H", 0.3333, 0.5, 0.3359], ["H", 0.5, 0.8333, 0.3359], ["H", 0.5, 0.3333, 0.3359], ["H", 0.6667, 0.6667, 0.3359], ["H", 0.8333, 0.0, 0.3359], ["H", 0.6667, 0.1667, 0.3359], ["H", 0.8333, 0.5, 0.3359], ["H", 0.0, 0.8333, 0.3359], ["H", 0.0, 0.3333, 0.3359], ["Si", 0.9984, 0.5056, 0.9964], ["Si", 0.167, 0.8401, 0.9978], ["Si", 0.0015, 0.0056, 0.9999], ["Si", 0.1631, 0.3346, 0.9986], ["Si", 0.3324, 0.6751, 0.9997], ["Si", 0.3309, 0.1705, 0.0016], ["Si", 0.5023, 0.5042, 0.9994], ["Si", 0.6602, 0.8356, 0.9995], ["Si", 0.4969, 0.0036, 0.0013], ["Si", 0.6629, 0.3302, 0.0006], ["Si", 0.8359, 0.6832, 0.9987], ["Si", 0.8286, 0.1636, 0.998], ["C", 0.1631, 0.6697, 0.0122], ["C", 0.3313, 0.0038, 0.0139], ["C", 0.1654, 0.1719, 0.0138], ["C", 0.3316, 0.5032, 0.0118], ["C", 0.4978, 0.8375, 0.0142], ["C", 0.4993, 0.3361, 0.0139], ["C", 0.6654, 0.6719, 0.0133], ["C", 0.8312, 1.0, 0.0127], ["C", 0.6665, 0.1674, 0.0139], ["C", 0.8313, 0.5058, 0.0108], ["C", 0.0028, 0.8405, 0.0134], ["C", 0.9965, 0.336, 0.0113], ["Si", 0.1655, 0.6668, 0.0532], ["Si", 0.3325, 0.0001, 0.0542], ["Si", 0.1662, 0.1676, 0.0543], ["Si", 0.3327, 0.5004, 0.0533], ["Si", 0.4997, 0.8339, 0.0543], ["Si", 0.5, 0.3339, 0.0543], ["Si", 0.6667, 0.6678, 0.0538], ["Si", 0.8328, 0.9998, 0.0536], ["Si", 0.6671, 0.1667, 0.0542], ["Si", 0.8335, 0.5015, 0.053], ["Si", 0.0006, 0.8344, 0.0538], ["Si", 0.9994, 0.3342, 0.0529], ["C", 0.1667, 0.5, 0.0675], ["C", 0.3333, 0.8333, 0.0675], ["C", 0.1667, 1.0, 0.0675], ["C", 0.3333, 0.3333, 0.0675], ["C", 0.5, 0.6667, 0.0675], ["C", 0.5, 0.1667, 0.0675], ["C", 0.6667, 0.5, 0.0675], ["C", 0.8333, 0.8333, 0.0675], ["C", 0.6667, 1.0, 0.0675], ["C", 0.8333, 0.3333, 0.0675], ["C", 0.0, 0.6667, 0.0675], ["C", 0.0, 0.1667, 0.0675], ["Si", 0.1667, 0.5, 0.1082], ["Si", 0.3333, 0.8333, 0.1082], ["Si", 0.1667, 1.0, 0.1082], ["Si", 0.3333, 0.3333, 0.1082], ["Si", 0.5, 0.6667, 0.1082], ["Si", 0.5, 0.1667, 0.1082], ["Si", 0.6667, 0.5, 0.1082], ["Si", 0.8333, 0.8333, 0.1082], ["Si", 0.6667, 1.0, 0.1082], ["Si", 0.8333, 0.3333, 0.1082], ["Si", 0.0, 0.6667, 0.1082], ["Si", 0.0, 0.1667, 0.1082], ["C", 0.1667, 0.6667, 0.1218], ["C", 0.3333, 0.0, 0.1218], ["C", 0.1667, 0.1667, 0.1218], ["C", 0.3333, 0.5, 0.1218], ["C", 0.5, 0.8333, 0.1218], ["C", 0.5, 0.3333, 0.1218], ["C", 0.6667, 0.6667, 0.1218], ["C", 0.8333, 0.0, 0.1218], ["C", 0.6667, 0.1667, 0.1218], ["C", 0.8333, 0.5, 0.1218], ["C", 0.0, 0.8333, 0.1218], ["C", 0.0, 0.3333, 0.1218], ["Si", 0.1667, 0.6667, 0.1623], ["Si", 0.3333, 0.0, 0.1623], ["Si", 0.1667, 0.1667, 0.1623], ["Si", 0.3333, 0.5, 0.1623], ["Si", 0.5, 0.8333, 0.1623], ["Si", 0.5, 0.3333, 0.1623], ["Si", 0.6667, 0.6667, 0.1623], ["Si", 0.8333, 0.0, 0.1623], ["Si", 0.6667, 0.1667, 0.1623], ["Si", 0.8333, 0.5, 0.1623], ["Si", 0.0, 0.8333, 0.1623], ["Si", 0.0, 0.3333, 0.1623], ["C", 1.0, 0.5, 0.1757], ["C", 0.1667, 0.8333, 0.1757], ["C", 0.0, 0.0, 0.1757], ["C", 0.1667, 0.3333, 0.1757], ["C", 0.3333, 0.6667, 0.1757], ["C", 0.3333, 0.1667, 0.1757], ["C", 0.5, 0.5, 0.1757], ["C", 0.6667, 0.8333, 0.1757], ["C", 0.5, 1.0, 0.1757], ["C", 0.6667, 0.3333, 0.1757], ["C", 0.8333, 0.6667, 0.1757], ["C", 0.8333, 0.1667, 0.1757], ["Si", 1.0, 0.5, 0.2164], ["Si", 0.1667, 0.8333, 0.2164], ["Si", 0.0, 0.0, 0.2164], ["Si", 0.1667, 0.3333, 0.2164], ["Si", 0.3333, 0.6667, 0.2164], ["Si", 0.3333, 0.1667, 0.2164], ["Si", 0.5, 0.5, 0.2164], ["Si", 0.6667, 0.8333, 0.2164], ["Si", 0.5, 1.0, 0.2164], ["Si", 0.6667, 0.3333, 0.2164], ["Si", 0.8333, 0.6667, 0.2164], ["Si", 0.8333, 0.1667, 0.2164], ["C", 0.1667, 0.6667, 0.23], ["C", 0.3333, 0.0, 0.23], ["C", 0.1667, 0.1667, 0.23], ["C", 0.3333, 0.5, 0.23], ["C", 0.5, 0.8333, 0.23], ["C", 0.5, 0.3333, 0.23], ["C", 0.6667, 0.6667, 0.23], ["C", 0.8333, 0.0, 0.23], ["C", 0.6667, 0.1667, 0.23], ["C", 0.8333, 0.5, 0.23], ["C", 0.0, 0.8333, 0.23], ["C", 0.0, 0.3333, 0.23], ["H", 0.1667, 0.6667, 0.2529], ["H", 0.3333, 0.0, 0.2529], ["H", 0.1667, 0.1667, 0.2529], ["H", 0.3333, 0.5, 0.2529], ["H", 0.5, 0.8333, 0.2529], ["H", 0.5, 0.3333, 0.2529], ["H", 0.6667, 0.6667, 0.2529], ["H", 0.8333, 0.0, 0.2529], ["H", 0.6667, 0.1667, 0.2529], ["H", 0.8333, 0.5, 0.2529], ["H", 0.0, 0.8333, 0.2529], ["H", 0.0, 0.3333, 0.2529], ["O", 0.0483, 0.2244, 0.7355], ["O", 0.6482, 0.887, 0.9022], ["Ca", 0.3254, 0.2984, 0.6519], ["O", 0.2869, 0.2038, 0.8513], ["Hf", 0.0972, 0.079, 0.7194], ["O", 0.0693, 0.2738, 0.8174], ["Hf", 0.3702, 0.7074, 0.7815], ["O", 0.4086, 0.8486, 0.6767], ["O", 0.4748, 0.452, 0.6867], ["O", 0.6713, 0.188, 0.8283], ["O", 0.2355, 0.3321, 0.9068], ["Ca", 0.8223, 0.4081, 0.8483], ["O", 0.7575, 0.4268, 0.7908], ["O", 0.3556, 0.7111, 0.9116], ["Hf", 0.9813, 0.1886, 0.78], ["Hf", 0.458, 0.1658, 0.8317], ["O", 0.871, 0.6911, 0.6244], ["Hf", 0.416, 0.3384, 0.8826], ["O", 0.4934, 0.502, 0.6256], ["Ca", 0.6838, 0.2165, 0.6528], ["O", 0.5051, 0.0112, 0.6248], ["O", 0.7349, 0.4237, 0.6914], ["Ca", 0.8106, 0.9903, 0.6572], ["O", 0.9037, 0.323, 0.7669], ["O", 0.0745, 0.8795, 0.8253], ["O", 0.3279, 0.1328, 0.6253], ["Ca", 0.4796, 0.6776, 0.6537], ["O", 0.1153, 0.741, 0.877], ["O", 0.4672, 0.1464, 0.6807], ["Ca", 0.0561, 0.234, 0.8685], ["O", 0.1304, 0.4772, 0.6905], ["Ca", 0.5598, 0.006, 0.7134], ["Hf", 0.9924, 0.5325, 0.7788], ["Ca", 0.19, 0.7705, 0.7259], ["O", 0.3553, 0.9738, 0.85], ["O", 0.5435, 0.3553, 0.9162], ["Ca", 0.83, 0.6628, 0.7214], ["O", 0.4627, 0.0823, 0.7921], ["Hf", 0.4769, 0.1661, 0.9379], ["O", 0.9713, 0.5791, 0.7376], ["Ca", 0.2614, 0.4406, 0.7228], ["O", 0.343, 0.6958, 0.9647], ["Ca", 0.6897, 0.5391, 0.6528], ["O", 0.049, 0.8845, 0.7357], ["O", 0.8399, 0.7148, 0.9642], ["Ca", 0.7096, 0.5114, 0.9437], ["O", 0.414, 0.8211, 0.7457], ["O", 0.1547, 0.8527, 0.6784], ["O", 0.1719, 0.8502, 0.9633], ["Hf", 0.0295, 0.864, 0.7832], ["Ca", 0.6671, 0.0927, 0.8762], ["Ca", 0.1559, 0.9784, 0.8743], ["O", 0.2997, 0.1152, 0.9112], ["O", 0.177, 0.3294, 0.6243], ["Ca", 0.3589, 0.1716, 0.7667], ["O", 0.3059, 0.2149, 0.7224], ["O", 0.4906, 0.0075, 0.9659], ["O", 0.1604, 0.3242, 0.9624], ["Hf", 0.5401, 0.3269, 0.709], ["O", 0.0999, 0.0778, 0.7758], ["O", 0.6603, 0.8268, 0.6259], ["Ca", 0.9456, 0.3123, 0.9336], ["O", 0.4353, 0.5129, 0.8639], ["O", 0.5223, 0.045, 0.9129], ["O", 0.9969, 0.5085, 0.9604], ["Hf", 0.1654, 0.1582, 0.935], ["O", 0.6662, 0.3609, 0.6237], ["Ca", 0.3181, 0.4173, 0.8203], ["O", 0.3208, 0.6641, 0.6243], ["O", 0.5963, 0.4803, 0.7419], ["O", 0.1521, 0.7673, 0.7803], ["Hf", 0.6803, 0.1964, 0.7835], ["Ca", 0.0162, 0.3158, 0.6532], ["Hf", 0.1743, 0.7633, 0.8365], ["O", 0.0558, 0.0662, 0.678], ["O", 0.0149, 0.0504, 0.9043], ["Ca", 0.8968, 0.3507, 0.7163], ["O", 0.3387, 0.7192, 0.8246], ["Ca", 0.8296, 0.895, 0.9343], ["O", 0.1704, 0.8391, 0.625], ["Hf", 0.0034, 0.8599, 0.6525], ["O", 0.4631, 0.3386, 0.8013], ["O", 0.9962, 0.4843, 0.626], ["Hf", 0.3524, 0.9749, 0.6544], ["Hf", 0.6291, 0.5231, 0.7822], ["O", 0.0149, 0.0226, 0.9647], ["O", 0.576, 0.3206, 0.8609], ["O", 0.6458, 0.3077, 0.9654], ["Ca", 0.1503, 0.7065, 0.9292], ["O", 0.7689, 0.0644, 0.7832], ["O", 0.6422, 0.8372, 0.964], ["Hf", 0.5128, 0.8719, 0.9349], ["O", 0.7782, 0.14, 0.688], ["O", 0.5135, 0.5059, 0.9646], ["Ca", 0.1567, 0.6454, 0.6558], ["O", 0.0163, 0.5651, 0.8223], ["O", 0.8301, 0.7697, 0.6776], ["Ca", 0.3473, 0.5204, 0.9389], ["O", 0.5919, 0.208, 0.7411], ["O", 0.489, 0.6095, 0.7873], ["O", 0.8305, 0.1617, 0.6251], ["O", 0.8857, 0.2836, 0.8842], ["O", 0.9905, 0.9937, 0.624], ["O", 0.8186, 0.1486, 0.9633], ["Ca", 0.4541, 0.7252, 0.8692], ["O", 0.3261, 0.1716, 0.9658], ["O", 0.8249, 0.7118, 0.778], ["O", 0.1924, 0.5317, 0.7691]]}, "structure_after_r2scan": {"lattice_angstrom": [[9.228, 5.328, 0.0], [-9.228, 5.328, 0.0], [0.0, 0.0, 46.54]], "sites_fractional": [["Si", 0.9976, 0.4938, 0.5903], ["Si", 0.1674, 0.8308, 0.5882], ["Si", 0.9987, 0.9976, 0.5886], ["Si", 0.1694, 0.331, 0.5892], ["Si", 0.3306, 0.6634, 0.5889], ["Si", 0.3326, 0.1567, 0.5898], ["Si", 0.4987, 0.4981, 0.59], ["Si", 0.6658, 0.8298, 0.5902], ["Si", 0.5023, 0.9985, 0.5888], ["Si", 0.6659, 0.3365, 0.5892], ["Si", 0.8402, 0.6681, 0.5889], ["Si", 0.8333, 0.1636, 0.5894], ["C", 0.1635, 0.6626, 0.5759], ["C", 0.3347, 0.9952, 0.5751], ["C", 0.1679, 0.163, 0.5762], ["C", 0.3339, 0.4989, 0.5755], ["C", 0.5002, 0.8309, 0.576], ["C", 0.496, 0.3296, 0.5762], ["C", 0.6686, 0.6642, 0.5767], ["C", 0.8318, 0.9969, 0.5758], ["C", 0.6677, 0.1676, 0.5762], ["C", 0.835, 0.4995, 0.5757], ["C", 0.003, 0.8341, 0.575], ["C", 0.0008, 0.3299, 0.576], ["Si", 0.1656, 0.6656, 0.535], ["Si", 0.3336, 0.9992, 0.5346], ["Si", 0.1671, 0.1661, 0.5352], ["Si", 0.3335, 0.4998, 0.535], ["Si", 0.5001, 0.8329, 0.5351], ["Si", 0.4987, 0.3326, 0.5353], ["Si", 0.6669, 0.6661, 0.5354], ["Si", 0.8328, 0.9994, 0.5351], ["Si", 0.6669, 0.167, 0.5352], ["Si", 0.8338, 0.5, 0.5351], ["Si", 0.0005, 0.8334, 0.5346], ["Si", 0.0001, 0.3329, 0.5352], ["C", 0.1667, 0.5, 0.5213], ["C", 0.3333, 0.8333, 0.5213], ["C", 0.1667, 1.0, 0.5213], ["C", 0.3333, 0.3333, 0.5213], ["C", 0.5, 0.6667, 0.5213], ["C", 0.5, 0.1667, 0.5213], ["C", 0.6667, 0.5, 0.5213], ["C", 0.8333, 0.8333, 0.5213], ["C", 0.6667, 1.0, 0.5213], ["C", 0.8333, 0.3333, 0.5213], ["C", 0.0, 0.6667, 0.5213], ["C", 0.0, 0.1667, 0.5213], ["Si", 0.1667, 0.5, 0.4806], ["Si", 0.3333, 0.8333, 0.4806], ["Si", 0.1667, 1.0, 0.4806], ["Si", 0.3333, 0.3333, 0.4806], ["Si", 0.5, 0.6667, 0.4806], ["Si", 0.5, 0.1667, 0.4806], ["Si", 0.6667, 0.5, 0.4806], ["Si", 0.8333, 0.8333, 0.4806], ["Si", 0.6667, 1.0, 0.4806], ["Si", 0.8333, 0.3333, 0.4806], ["Si", 0.0, 0.6667, 0.4806], ["Si", 0.0, 0.1667, 0.4806], ["C", 0.1667, 0.6667, 0.4671], ["C", 0.3333, 0.0, 0.4671], ["C", 0.1667, 0.1667, 0.4671], ["C", 0.3333, 0.5, 0.4671], ["C", 0.5, 0.8333, 0.4671], ["C", 0.5, 0.3333, 0.4671], ["C", 0.6667, 0.6667, 0.4671], ["C", 0.8333, 0.0, 0.4671], ["C", 0.6667, 0.1667, 0.4671], ["C", 0.8333, 0.5, 0.4671], ["C", 0.0, 0.8333, 0.4671], ["C", 0.0, 0.3333, 0.4671], ["Si", 0.1667, 0.6667, 0.4265], ["Si", 0.3333, 0.0, 0.4265], ["Si", 0.1667, 0.1667, 0.4265], ["Si", 0.3333, 0.5, 0.4265], ["Si", 0.5, 0.8333, 0.4265], ["Si", 0.5, 0.3333, 0.4265], ["Si", 0.6667, 0.6667, 0.4265], ["Si", 0.8333, 0.0, 0.4265], ["Si", 0.6667, 0.1667, 0.4265], ["Si", 0.8333, 0.5, 0.4265], ["Si", 0.0, 0.8333, 0.4265], ["Si", 0.0, 0.3333, 0.4265], ["C", 1.0, 0.5, 0.4131], ["C", 0.1667, 0.8333, 0.4131], ["C", 0.0, 0.0, 0.4131], ["C", 0.1667, 0.3333, 0.4131], ["C", 0.3333, 0.6667, 0.4131], ["C", 0.3333, 0.1667, 0.4131], ["C", 0.5, 0.5, 0.4131], ["C", 0.6667, 0.8333, 0.4131], ["C", 0.5, 1.0, 0.4131], ["C", 0.6667, 0.3333, 0.4131], ["C", 0.8333, 0.6667, 0.4131], ["C", 0.8333, 0.1667, 0.4131], ["Si", 1.0, 0.5, 0.3724], ["Si", 0.1667, 0.8333, 0.3724], ["Si", 0.0, 0.0, 0.3724], ["Si", 0.1667, 0.3333, 0.3724], ["Si", 0.3333, 0.6667, 0.3724], ["Si", 0.3333, 0.1667, 0.3724], ["Si", 0.5, 0.5, 0.3724], ["Si", 0.6667, 0.8333, 0.3724], ["Si", 0.5, 1.0, 0.3724], ["Si", 0.6667, 0.3333, 0.3724], ["Si", 0.8333, 0.6667, 0.3724], ["Si", 0.8333, 0.1667, 0.3724], ["C", 0.1667, 0.6667, 0.3589], ["C", 0.3333, 0.0, 0.3589], ["C", 0.1667, 0.1667, 0.3589], ["C", 0.3333, 0.5, 0.3589], ["C", 0.5, 0.8333, 0.3589], ["C", 0.5, 0.3333, 0.3589], ["C", 0.6667, 0.6667, 0.3589], ["C", 0.8333, 0.0, 0.3589], ["C", 0.6667, 0.1667, 0.3589], ["C", 0.8333, 0.5, 0.3589], ["C", 0.0, 0.8333, 0.3589], ["C", 0.0, 0.3333, 0.3589], ["H", 0.1667, 0.6667, 0.3359], ["H", 0.3333, 0.0, 0.3359], ["H", 0.1667, 0.1667, 0.3359], ["H", 0.3333, 0.5, 0.3359], ["H", 0.5, 0.8333, 0.3359], ["H", 0.5, 0.3333, 0.3359], ["H", 0.6667, 0.6667, 0.3359], ["H", 0.8333, 0.0, 0.3359], ["H", 0.6667, 0.1667, 0.3359], ["H", 0.8333, 0.5, 0.3359], ["H", 0.0, 0.8333, 0.3359], ["H", 0.0, 0.3333, 0.3359], ["Si", 0.9984, 0.5029, 0.9968], ["Si", 0.1672, 0.8385, 0.9979], ["Si", 0.0024, 0.0039, 0.0002], ["Si", 0.164, 0.3321, 0.9986], ["Si", 0.3332, 0.673, 0.9996], ["Si", 0.333, 0.1687, 0.0017], ["Si", 0.5047, 0.5024, 0.9993], ["Si", 0.6621, 0.8338, 0.9999], ["Si", 0.4974, 0.0009, 0.0015], ["Si", 0.6637, 0.3278, 0.0011], ["Si", 0.8371, 0.6814, 0.999], ["Si", 0.8287, 0.1614, 0.9983], ["C", 0.164, 0.6681, 0.012], ["C", 0.3322, 0.002, 0.0139], ["C", 0.167, 0.1703, 0.0137], ["C", 0.3331, 0.5016, 0.0113], ["C", 0.4986, 0.8353, 0.0141], ["C", 0.5003, 0.3345, 0.0139], ["C", 0.6665, 0.6702, 0.0134], ["C", 0.8324, 0.9988, 0.0128], ["C", 0.6667, 0.165, 0.0141], ["C", 0.8318, 0.5039, 0.0108], ["C", 0.0035, 0.8389, 0.0135], ["C", 0.9975, 0.3341, 0.0112], ["Si", 0.1657, 0.6666, 0.0532], ["Si", 0.3326, 0.9998, 0.0542], ["Si", 0.1665, 0.1673, 0.0542], ["Si", 0.333, 0.5001, 0.0533], ["Si", 0.4998, 0.8336, 0.0543], ["Si", 0.5001, 0.3336, 0.0543], ["Si", 0.6668, 0.6675, 0.0539], ["Si", 0.8329, 0.9994, 0.0537], ["Si", 0.6669, 0.1661, 0.0543], ["Si", 0.8334, 0.5011, 0.0531], ["Si", 0.0007, 0.8342, 0.0539], ["Si", 0.9996, 0.3337, 0.053], ["C", 0.1667, 0.5, 0.0675], ["C", 0.3333, 0.8333, 0.0675], ["C", 0.1667, 1.0, 0.0675], ["C", 0.3333, 0.3333, 0.0675], ["C", 0.5, 0.6667, 0.0675], ["C", 0.5, 0.1667, 0.0675], ["C", 0.6667, 0.5, 0.0675], ["C", 0.8333, 0.8333, 0.0675], ["C", 0.6667, 1.0, 0.0675], ["C", 0.8333, 0.3333, 0.0675], ["C", 0.0, 0.6667, 0.0675], ["C", 0.0, 0.1667, 0.0675], ["Si", 0.1667, 0.5, 0.1082], ["Si", 0.3333, 0.8333, 0.1082], ["Si", 0.1667, 1.0, 0.1082], ["Si", 0.3333, 0.3333, 0.1082], ["Si", 0.5, 0.6667, 0.1082], ["Si", 0.5, 0.1667, 0.1082], ["Si", 0.6667, 0.5, 0.1082], ["Si", 0.8333, 0.8333, 0.1082], ["Si", 0.6667, 1.0, 0.1082], ["Si", 0.8333, 0.3333, 0.1082], ["Si", 0.0, 0.6667, 0.1082], ["Si", 0.0, 0.1667, 0.1082], ["C", 0.1667, 0.6667, 0.1218], ["C", 0.3333, 0.0, 0.1218], ["C", 0.1667, 0.1667, 0.1218], ["C", 0.3333, 0.5, 0.1218], ["C", 0.5, 0.8333, 0.1218], ["C", 0.5, 0.3333, 0.1218], ["C", 0.6667, 0.6667, 0.1218], ["C", 0.8333, 0.0, 0.1218], ["C", 0.6667, 0.1667, 0.1218], ["C", 0.8333, 0.5, 0.1218], ["C", 0.0, 0.8333, 0.1218], ["C", 0.0, 0.3333, 0.1218], ["Si", 0.1667, 0.6667, 0.1623], ["Si", 0.3333, 0.0, 0.1623], ["Si", 0.1667, 0.1667, 0.1623], ["Si", 0.3333, 0.5, 0.1623], ["Si", 0.5, 0.8333, 0.1623], ["Si", 0.5, 0.3333, 0.1623], ["Si", 0.6667, 0.6667, 0.1623], ["Si", 0.8333, 0.0, 0.1623], ["Si", 0.6667, 0.1667, 0.1623], ["Si", 0.8333, 0.5, 0.1623], ["Si", 0.0, 0.8333, 0.1623], ["Si", 0.0, 0.3333, 0.1623], ["C", 1.0, 0.5, 0.1757], ["C", 0.1667, 0.8333, 0.1757], ["C", 0.0, 0.0, 0.1757], ["C", 0.1667, 0.3333, 0.1757], ["C", 0.3333, 0.6667, 0.1757], ["C", 0.3333, 0.1667, 0.1757], ["C", 0.5, 0.5, 0.1757], ["C", 0.6667, 0.8333, 0.1757], ["C", 0.5, 1.0, 0.1757], ["C", 0.6667, 0.3333, 0.1757], ["C", 0.8333, 0.6667, 0.1757], ["C", 0.8333, 0.1667, 0.1757], ["Si", 1.0, 0.5, 0.2164], ["Si", 0.1667, 0.8333, 0.2164], ["Si", 0.0, 0.0, 0.2164], ["Si", 0.1667, 0.3333, 0.2164], ["Si", 0.3333, 0.6667, 0.2164], ["Si", 0.3333, 0.1667, 0.2164], ["Si", 0.5, 0.5, 0.2164], ["Si", 0.6667, 0.8333, 0.2164], ["Si", 0.5, 1.0, 0.2164], ["Si", 0.6667, 0.3333, 0.2164], ["Si", 0.8333, 0.6667, 0.2164], ["Si", 0.8333, 0.1667, 0.2164], ["C", 0.1667, 0.6667, 0.23], ["C", 0.3333, 0.0, 0.23], ["C", 0.1667, 0.1667, 0.23], ["C", 0.3333, 0.5, 0.23], ["C", 0.5, 0.8333, 0.23], ["C", 0.5, 0.3333, 0.23], ["C", 0.6667, 0.6667, 0.23], ["C", 0.8333, 0.0, 0.23], ["C", 0.6667, 0.1667, 0.23], ["C", 0.8333, 0.5, 0.23], ["C", 0.0, 0.8333, 0.23], ["C", 0.0, 0.3333, 0.23], ["H", 0.1667, 0.6667, 0.2529], ["H", 0.3333, 0.0, 0.2529], ["H", 0.1667, 0.1667, 0.2529], ["H", 0.3333, 0.5, 0.2529], ["H", 0.5, 0.8333, 0.2529], ["H", 0.5, 0.3333, 0.2529], ["H", 0.6667, 0.6667, 0.2529], ["H", 0.8333, 0.0, 0.2529], ["H", 0.6667, 0.1667, 0.2529], ["H", 0.8333, 0.5, 0.2529], ["H", 0.0, 0.8333, 0.2529], ["H", 0.0, 0.3333, 0.2529], ["O", 0.0491, 0.2028, 0.7358], ["O", 0.6539, 0.8739, 0.9025], ["Ca", 0.3259, 0.2951, 0.651], ["O", 0.2941, 0.1875, 0.8517], ["Hf", 0.0993, 0.0579, 0.72], ["O", 0.0729, 0.2527, 0.8178], ["Hf", 0.3705, 0.6851, 0.7816], ["O", 0.407, 0.8378, 0.6762], ["O", 0.4709, 0.4319, 0.6879], ["O", 0.6784, 0.1708, 0.8291], ["O", 0.2455, 0.3242, 0.9071], ["Ca", 0.8289, 0.3906, 0.8502], ["O", 0.7587, 0.4032, 0.7907], ["O", 0.3635, 0.7041, 0.9114], ["Hf", 0.9848, 0.1663, 0.7807], ["Hf", 0.4631, 0.1478, 0.8324], ["O", 0.8671, 0.6848, 0.6243], ["Hf", 0.4244, 0.3243, 0.8832], ["O", 0.4949, 0.4998, 0.6257], ["Ca", 0.6807, 0.2057, 0.6523], ["O", 0.5025, 0.004, 0.6246], ["O", 0.7347, 0.4091, 0.6913], ["Ca", 0.8159, 0.9865, 0.6562], ["O", 0.9069, 0.3008, 0.7679], ["O", 0.0798, 0.8618, 0.8254], ["O", 0.3295, 0.129, 0.6253], ["Ca", 0.4829, 0.6789, 0.6527], ["O", 0.1138, 0.7215, 0.8773], ["O", 0.4688, 0.1323, 0.6811], ["Ca", 0.0656, 0.2214, 0.87], ["O", 0.1285, 0.4689, 0.6914], ["Ca", 0.557, 0.9888, 0.7126], ["Hf", 0.9918, 0.5102, 0.7794], ["Ca", 0.188, 0.74, 0.7246], ["O", 0.3582, 0.9557, 0.8509], ["O", 0.5619, 0.3504, 0.9154], ["Ca", 0.8306, 0.6433, 0.7209], ["O", 0.4677, 0.0564, 0.7935], ["Hf", 0.4864, 0.161, 0.9385], ["O", 0.9673, 0.5562, 0.7387], ["Ca", 0.2582, 0.4217, 0.723], ["O", 0.3427, 0.6909, 0.9643], ["Ca", 0.6884, 0.5289, 0.6528], ["O", 0.0512, 0.8621, 0.7362], ["O", 0.8426, 0.7116, 0.9642], ["Ca", 0.7174, 0.5066, 0.9445], ["O", 0.4132, 0.7963, 0.7454], ["O", 0.151, 0.8352, 0.6783], ["O", 0.172, 0.8486, 0.9633], ["Hf", 0.0314, 0.8411, 0.7835], ["Ca", 0.6789, 0.0765, 0.8771], ["Ca", 0.1651, 0.9633, 0.8758], ["O", 0.3117, 0.112, 0.9113], ["O", 0.1765, 0.3274, 0.6243], ["Ca", 0.3627, 0.1397, 0.7667], ["O", 0.3077, 0.193, 0.7236], ["O", 0.4907, 0.0005, 0.9659], ["O", 0.1616, 0.3196, 0.9621], ["Hf", 0.5396, 0.3102, 0.7091], ["O", 0.1002, 0.0541, 0.776], ["O", 0.6616, 0.8263, 0.6255], ["Ca", 0.9502, 0.3068, 0.9349], ["O", 0.4403, 0.4962, 0.8634], ["O", 0.5384, 0.0433, 0.9133], ["O", 0.996, 0.5037, 0.9607], ["Hf", 0.1726, 0.1512, 0.9358], ["O", 0.6645, 0.3529, 0.6239], ["Ca", 0.3229, 0.3941, 0.8206], ["O", 0.3223, 0.6617, 0.6238], ["O", 0.6038, 0.4646, 0.7423], ["O", 0.1532, 0.7444, 0.7805], ["Hf", 0.6846, 0.1738, 0.7846], ["Ca", 0.0145, 0.3158, 0.6521], ["Hf", 0.1761, 0.745, 0.8372], ["O", 0.0596, 0.0509, 0.6789], ["O", 0.0251, 0.0391, 0.9045], ["Ca", 0.8936, 0.3307, 0.7169], ["O", 0.3403, 0.7005, 0.8247], ["Ca", 0.8353, 0.8857, 0.9351], ["O", 0.1693, 0.8346, 0.6247], ["Hf", 0.0018, 0.8496, 0.6524], ["O", 0.4641, 0.3121, 0.8007], ["O", 0.9951, 0.4824, 0.6257], ["Hf", 0.3502, 0.9662, 0.6538], ["Hf", 0.6306, 0.5011, 0.7827], ["O", 0.017, 0.021, 0.9648], ["O", 0.5833, 0.3084, 0.8602], ["O", 0.6485, 0.3032, 0.9658], ["Ca", 0.1591, 0.6974, 0.9322], ["O", 0.773, 0.0408, 0.7841], ["O", 0.6461, 0.8332, 0.9642], ["Hf", 0.5189, 0.8658, 0.9352], ["O", 0.7759, 0.1274, 0.6877], ["O", 0.5191, 0.5023, 0.9644], ["Ca", 0.1589, 0.6392, 0.655], ["O", 0.0178, 0.5459, 0.823], ["O", 0.8286, 0.7564, 0.6781], ["Ca", 0.3515, 0.5135, 0.9395], ["O", 0.5914, 0.1856, 0.7419], ["O", 0.4877, 0.5847, 0.7872], ["O", 0.831, 0.1584, 0.6249], ["O", 0.8952, 0.2713, 0.8848], ["O", 0.9907, 0.9874, 0.6242], ["O", 0.8176, 0.1448, 0.9636], ["Ca", 0.4602, 0.7096, 0.8697], ["O", 0.3328, 0.1699, 0.9656], ["O", 0.8268, 0.6893, 0.78], ["O", 0.1938, 0.5094, 0.7689]]}, "definitions": "The barrier for holes is the channel's valence edge less the insulator's, and that for electrons is the insulator's conduction edge less the channel's. By our own rule, the glass's valence edge passes over one filled level for every 20 anions, which in oxides usually puts it 0.2 to 0.7 eV under the highest, and with nitrogen can put it further. Its conduction edge passes over up to as many empty levels that are spread over fewer than ten atoms.", "run_times": ["r²SCAN and HSE06 on the channel's crystal (8 atoms): 8 s on 16 vCPUs (Intel Xeon).", "melt, quench and vibrations of the glass with PET-MAD, 6 runs (108 atoms): 1,564 to 2,542 s each on 4 vCPUs (AMD EPYC).", "r²SCAN relaxation of the glass in the DFT code, 6 runs (108 atoms): 190 to 633 s each on 16 vCPUs (AMD EPYC, Intel Xeon).", "levels of the glass in the DFT code, once with HSE06 and twice with dielectric-dependent PBE0, 6 runs (108 atoms): 453 to 905 s each on 16 vCPUs (AMD EPYC, Intel Xeon).", "melt and quench of the insulator on the channel with PET-MAD, 10 runs (276 atoms): 727 to 1,948 s each on 16 vCPUs (AMD EPYC, Intel Xeon).", "r²SCAN relaxation of the stack in the DFT code, 10 runs (372 atoms): 219 to 561 s each on 16 vCPUs (AMD EPYC, Intel Xeon)."]}